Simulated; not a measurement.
{"formula": "La12Fe3In2", "space_group": "I4/mmm", "property": "orbital make-up of the electronic states", "method": {"name": "r²SCAN, with Löwdin's projections of the states", "program": "our DFT code", "known_error": "In our tests on 61 crystals, our DFT code and VASP agreed within 0.05 eV on a centre and 1 point on a share nine times in ten, but another choice of orbitals often changes a share by 10 to 60% of itself, and typically moves a centre by 0.1 eV, or by 0.3 for an early metal's d and 0.7 for a metal's p."}, "notes": ["Our DFT code projects the states on free atoms' orbitals, made orthogonal by Löwdin's method, and our own script averages over energy, so counts and shares are approximate.", "A shell's centre is the mean energy of the middle 80% of its filled states, over all its element's atoms, and its marks are the means around their 10% and 90% points. Its count includes its share of the bonds, so a formally empty shell has one too.", "Energies are from the Fermi level, and states are counted down to −12 eV, or −17 for La 5d, In 5s and In 5p. A shell may have gaps between its marks, so its centre is a mean and needn't be a level. Weight in a distant band can pull a mark far out, and the centre too.", "Densities of states are of both spins, and are converged to about 5%, except beside narrow peaks and in dips. Those at the Fermi level are averaged over about 0.1 eV, so beside a steep edge they take in its tail.", "The rest of the states lies in shells that aren't named, such as most elements' outer s, or in no orbital, as between the atoms. Most metals' empty p shells aren't projected on, so their neighbours' counts and shares take in part of that weight.", "The d shell of La is wide enough to take in part of the neighbours' states, so its weight in the filled states and at the Fermi level can be too high.", "The f shell of La is empty in the free atom, so its count is mixed in from other states, and its weight in the filled states and at the Fermi level depends much on the projection.", "These states are calculated without spin–orbit coupling, which would split In 5p.", "The remaining notes are on the crystal's structure and ground state.", "r²SCAN puts the magnetic metals Cr, Fe and Co too low in energy beside many of their compounds, so one that has been made can seem unstable, most of all where that element is among its competing phases.", "r²SCAN can give a metal moments that are too large, or that the real one lacks, and can choose the wrong order."], "values": {"filled_shells": {"La 5d": {"electrons_per_atom": 2.2, "centre_eV": -1.33, "lower_mark_eV": -3.1, "upper_mark_eV": -0.4}, "La 4f": {"electrons_per_atom": 0.1, "centre_eV": -0.99, "lower_mark_eV": -2.6, "upper_mark_eV": -0.2}, "Fe 3d": {"electrons_per_atom": 6.6, "centre_eV": -2.6, "lower_mark_eV": -3.7, "upper_mark_eV": -0.8}, "In 5s": {"electrons_per_atom": 1.2, "centre_eV": -5.37, "lower_mark_eV": -5.6, "upper_mark_eV": -4.0}, "In 5p": {"electrons_per_atom": 2.3, "centre_eV": -1.29, "lower_mark_eV": -2.2, "upper_mark_eV": -0.4}}, "states_at_the_fermi_level_per_eV_per_atom": 0.89, "mean_states_per_eV_per_atom_in_ranges_from_the_fermi_level": {"−1.5 to 0 eV": 1.14, "−0.3 to 0 eV": 0.64, "0 to 0.3 eV": 1.24, "0 to 1.5 eV": 1.75}, "shares_at_the_fermi_level_percent": {"La 5d": 66, "Fe 3d": 10, "La 4f": 7, "In 5p": 6, "the rest": 11}, "states_at_the_fermi_level_per_eV_per_atom_of_its_element": {"La 5d": 0.83, "La 4f": 0.087, "Fe 3d": 0.48, "In 5s": 0.02, "In 5p": 0.47}}, "structure": {"cell": {"a": 10.14, "c": 10.599}, "sites": [["La", "8h", 0.3086, 0.3086, 0], ["La", "16n", 0, 0.2428, 0.1944], ["Fe", "2a", 0, 0, 0], ["Fe", "4e", 0, 0, 0.3853], ["In", "4c", 0, 0.5, 0]], "relaxed_in": "r²SCAN", "starting_structure": "a guess, made by putting other elements into another crystal's structure, and relaxing or resizing it with learned potentials"}, "ground_state": {"method": "r²SCAN", "program": "our DFT code", "energy_above_hull_meV_per_atom": 101, "magnetic_order": "antiferromagnetic"}, "notes_on_the_results": {"notes": ["Within 1.5 eV of the Fermi level the density of states, per eV and atom and averaged over about 0.1 eV, is highest (2.18) at +0.95 eV. Within 1.5 eV of the Fermi level it is lowest (0.58) at −0.20 eV."]}, "run_times": {"this_property": ["Our DFT code, r²SCAN single point with density of states (34 atoms, 4×4×4 k-mesh, 7×7×7 k-mesh for the density of states, spin-polarised): 7.7 min on 16 vCPUs (AMD EPYC)."]}}